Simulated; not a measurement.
{"formula": "BiIn3S4", "space_group": "Cc", "property": "point defect", "of": {"defect": "Ni on Bi's site"}, "method": {"name": "HSE06 supercell at one k-point, with the atoms held where r²SCAN+rVV10 left them after a search in PBEsol, and corrected for its size", "program": "VASP 6.6.1, with our DFT code for the band gap and the permittivities, and pydefect 0.10.1 for the correction", "known_error": "Twelve levels of V to Ni in five semiconductors, none an oxide or halide, lay 0.2 eV too near the valence band on average and up to 0.75."}, "notes": ["Charges from +3 to −3 were calculated, in a supercell of 48 atoms whose images lie 10.4 Å apart. There, at one mean-value k-point, away from Γ, VASP relaxed 33 defect structures with PBEsol, and then, with r²SCAN+rVV10, the best at each charge that the defect held. A relaxation stops, often at its first step in the second functional, once it is predicted to gain under 4 meV more in the first or 8 meV in the second, and that gain is counted. One that runs out of steps may have up to 50 meV left. The size correction (after Kumagai and Oba) uses a static permittivity of 15 to 21 by axis.", "Only the nearest neighbours are listed, so longer bonds may be left out.", "A shallow level's depth isn't the hybrid's own, since the model takes its mass and permittivity from the study in r²SCAN.", "The remaining notes are on the crystal's structure and ground state.", "With spin–orbit coupling a gap in r²SCAN+rVV10 is usually too narrow, so it needn't be nearer the real one than the gap without."], "caution": "The crystal's structure or ground state is in some doubt; see the notes after the results.", "structure": {"cell": {"a": 13.401, "b": 7.148, "c": 8.696, "beta": 102.54}, "sites": [["Bi", "4a", 0, 0.0901, 0], ["In", "4a", 0.0297, 0.3911, 0.7802], ["In", "4a", 0.278, 0.0822, 0.6333], ["In", "4a", 0.3022, 0.3843, 0.287], ["S", "4a", 0.1734, 0.3974, 0.6315], ["S", "4a", 0.1995, 0.0974, 0.3321], ["S", "4a", 0.3701, 0.2204, 0.0705], ["S", "4a", 0.453, 0.2276, 0.7365]], "relaxed_in": "r²SCAN+rVV10", "starting_structure": "a calculated one from the Alexandria database"}, "values": {"host_band_gap_eV": 1.2, "stable_charges": [2, 1, 0], "transition_levels": [{"charges": "+2/+1", "above_valence_band_eV": 0.59, "below_conduction_band_eV": 0.61}, {"charges": "+1/0", "above_valence_band_eV": 1.19, "below_conduction_band_eV": 0.01, "kind": "shallow donor"}]}, "ground_state": {"method": "r²SCAN+rVV10", "program": "our DFT code", "energy_above_hull_meV_per_atom": 118, "magnetic_order": "none"}, "notes_on_the_results": {"notes": ["VASP then ran HSE06 on five of the defect's structures and on the perfect cell, with the atoms held. Those are the states that were stable in r²SCAN or might become so, with any other spin that lay lowest in PBEsol but that neither of the two could hold, and the hybrid hasn't tested any other charge. The valence-band top is the perfect cell's highest level, moved by r²SCAN's step from its k-point to the true top, and the gap of 1.2 eV is HSE06's by our DFT code. These values leave out spin–orbit coupling, which narrows the ground state's gap by 0.13 eV.", "As the Fermi level rises through the gap, the defect's charge goes from +2 to +1, then 0. (+2/+1) lies 0.59 eV above the valence-band top and 0.61 eV below the conduction-band bottom. (+1/0) is shallow: no deeper state of its electron was found, and a hydrogen-like model with a calculated band mass of 0.25 free-electron masses binds it by roughly 0.011 eV. No negative state was found to be stable in the gap (though the crossing (+1/−1) lies only 0.10 eV inside the conduction band).", "Counting from the valence-band top, the study from r²SCAN+rVV10's energies, in the same gap, has (+3/+2) at 0.16 eV; (+2/+1) at 0.35 eV; (+1/0) shallow, about 0.011 eV from the conduction-band bottom by a hydrogen-like model.", "At a charge of +1, it has 3 S at 2.16 to 2.36 Å and 2 In at 2.50 to 2.80 Å, where Bi had 1 S at 2.62 Å and 2 In at 2.89 to 2.96 Å, and lies 1.1 Å off the site, and 2 S atoms have moved 1.2 to 1.5 Å towards the defect's site. At a charge of +2, with one unpaired electron and 85% of the atoms' spin on one Ni, it has 3 S at 2.19 to 2.36 Å and 2 In at 2.60 to 2.88 Å, where Bi had 1 S at 2.62 Å and 2 In at 2.89 to 2.96 Å, and lies 0.8 Å off the site, and 2 S atoms have moved 1.3 to 1.4 Å towards the defect's site.", "In HSE06 some of the charge is in a band at a charge of 0, so that state is left out.", "At a charge of +3, −2 and −3 at least one starting structure didn't settle, or rearranged the whole cell, and is left out. Where Ni has a partly filled d or f shell, its levels are less sure, since its structures and spins come from semilocal functionals, and a hybrid too can misplace such a shell.", "These further numbers aren't settled. A state at a charge of 0 isn't counted, since some of the charge is in a band. If it is counted, then by HSE06's own states, at +3, +2, +1, 0 and −1, (+1/0) lies 0.48 eV inside the conduction band. The energy of so spread an electron depends on the cell. At its one k-point, the perfect crystal's lowest empty level lies 0.63 eV above the conduction-band bottom, and the electron gains up to 0.11 eV by exchange with itself.", "The remaining notes are on the crystal's structure and ground state.", "Spin–orbit coupling narrows the gap in r²SCAN+rVV10 little, if at all. In our tests on such compounds of Pb, Bi or Po, that gap was typically 20 to 30% narrower than HSE06's, which may itself be too wide."]}, "run_times": {"this_property": ["Our DFT code, r²SCAN single point, 2 runs (16 atoms): 21 s (30 k-points) and 37 s (120 k-points) on 4 vCPUs (Intel Xeon).", "Our DFT code, r²SCAN single point with band energies, 3 runs (16 atoms): from 15 s (48 k-points, bands at 4 k-points) to 47 s (72 k-points, bands at 22 k-points) on 4 vCPUs, summing to 1.8 min.", "Our DFT code, HSE06 single point with band energies (16 atoms, 36 k-points, bands at 1 k-point): 1.9 min on 16 vCPUs (AMD EPYC).", "Our DFT code, r²SCAN DFPT Γ-point phonons, permittivity and Born charges with their ground state (16 atoms, 72 k-points, 180-point k-mesh for the density and further k-points of its own for the field's response): 5.4 min on 16 vCPUs (Intel Xeon).", "pydefect, finite-size charge corrections, 41 runs: 2 to 4 s each on 4 vCPUs, summing to 96 s.", "Its runs, timed or not, include those on the perfect crystal, and the semilocal search for the defect's structures."]}}